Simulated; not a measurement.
{"series": "Ni(CH3CH(CH3)NC(CH2)NCH(CH3)CH3)* → Ni* + CH3CH(CH3)NC(CH2)NCH(CH3)CH3*, on the clean faces of conductors", "what_changes": "the face", "about": "These values are gathered from the members' own records, and the series may have further members that aren't given here. A pair of members is compared in the methods that have both. The methods disagree on it if two put it in opposite orders, each by more than any stated margin, and it's otherwise too close to tell if one is within that margin. Signs are counted likewise. A percentage is null where the mean size is within the margin. Agreement between methods doesn't show that they're right.", "quantities": [{"quantity": "the reaction's energy, in eV", "methods_and_checks": ["Plane-wave PAW DFT. rev-vdW-DF2 made the structures and vibrations, from starts that learned potentials proposed, and r²SCAN+rVV10, optB88-vdW and RPBE are single points on those structures. optB88-vdW is close kin to rev-vdW-DF2, so their agreement shows little, and RPBE has no dispersion, so it binds large fragments too weakly. A star marks what is adsorbed. Each fragment is alone in its cell on a clean face, where a film that grows is crowded and rough. Energies are electronic, with no zero-point energy unless they say so. Against 9 binding energies of H, O and small molecules on Ru, Rh and Ir, derived from measurements, the mean absolute error was 0.33 eV (29% of the mean size) in rev-vdW-DF2, 0.49 (43%) in r²SCAN+rVV10, 0.33 (29%) in optB88-vdW and 0.29 (25%) in RPBE. In rev-vdW-DF2, all of them were too strong. RPBE's error is mostly that of NH₃ and two alkanes, which it binds too weakly or not at all. In rev-vdW-DF2, 7 differences between them of over 0.2 eV (0.61 on average) were 25% off, and 100% had the right sign. So rev-vdW-DF2 missed our pass mark (0.2 eV and 25%, with differences under 50% off and 85% right in sign). Trends between faces are barely tested. No measured case had a halogen, a precursor or a large ligand, or was on Mo or a compound. In all 26 whole reactions that were checked against tabulated enthalpies (of metal halides, carbonyls and RuO₄), all four methods put the way from the gaseous precursor to the film too far uphill, by a mean 1.6 to 1.9 eV a molecule (47% to 57% of the mean size). Their spread doesn't show this error, and how it's shared among the steps is unknown."], "members": [{"member": "NiSi(111)", "rev-vdW-DF2": -0.05, "r²SCAN+rVV10": -0.09, "optB88-vdW": 0.03, "RPBE": 0.1}, {"member": "NiSi₂(111)", "rev-vdW-DF2": -0.23, "r²SCAN+rVV10": -0.38, "optB88-vdW": -0.19, "RPBE": -0.09}], "agreement": {"margin": 0.05, "all methods but RPBE": {"on_each_member's_sign": {"agree": 1, "disagree": 0, "too_close_to_tell": 1}, "on_each_pair's_order": {"agree": 1, "disagree": 0}}, "all methods": {"on_each_member's_sign": {"agree": 1, "disagree": 1}, "on_each_pair's_order": {"agree": 1, "disagree": 0}}, "r²SCAN+rVV10 against rev-vdW-DF2": {"on_each_member's_sign": {"agree": 1, "disagree": 0, "too_close_to_tell": 1}, "on_each_pair's_order": {"agree": 1, "disagree": 0}, "mean_difference": -0.095, "mean_absolute_difference_as_percent_of_the_mean_size": 67.9, "mean_absolute_difference_in_changes_between_members_as_percent_of_their_mean_size": 61.1}, "optB88-vdW against rev-vdW-DF2": {"on_each_member's_sign": {"agree": 1, "disagree": 0, "too_close_to_tell": 1}, "on_each_pair's_order": {"agree": 1, "disagree": 0}, "mean_difference": 0.06, "mean_absolute_difference_as_percent_of_the_mean_size": 42.9, "mean_absolute_difference_in_changes_between_members_as_percent_of_their_mean_size": 22.2}, "RPBE against rev-vdW-DF2": {"on_each_member's_sign": {"agree": 1, "disagree": 0, "too_close_to_tell": 1}, "on_each_pair's_order": {"agree": 1, "disagree": 0}, "mean_difference": 0.145, "mean_absolute_difference_as_percent_of_the_mean_size": 103.6, "mean_absolute_difference_in_changes_between_members_as_percent_of_their_mean_size": 5.6}}}, {"quantity": "the barrier, as the rise from the reactants to the highest of them, the top and the products, in eV", "methods_and_checks": ["Plane-wave PAW DFT. rev-vdW-DF2 made the structures and vibrations, from starts that learned potentials proposed, and r²SCAN+rVV10, optB88-vdW and RPBE are single points on those structures. optB88-vdW is close kin to rev-vdW-DF2, so their agreement shows little, and RPBE has no dispersion, so it binds large fragments too weakly. A star marks what is adsorbed. Each fragment is alone in its cell on a clean face, where a film that grows is crowded and rough. Energies are electronic, with no zero-point energy unless they say so. Against 15 barriers of small molecules on Ru, Rh, Ir and NiAl, derived from measurements (three are those of functionals that match molecular beams, one of them RPBE), the mean absolute error was 0.41 eV (46% of the mean size) in rev-vdW-DF2, 0.50 (55%) in r²SCAN+rVV10, 0.35 (39%) in optB88-vdW and 0.16 (18%) in RPBE. On average rev-vdW-DF2 put the 7 from the gas 0.56 eV (77%) too low, the 5 splittings on the surface 0.29 eV (31%) too low and the 3 recombinations 0.28 eV (22%) too high. In rev-vdW-DF2, 29 differences between them of over 0.2 eV (0.87 on average) were 58% off, and 86% had the right sign. So rev-vdW-DF2 missed our pass mark (0.2 eV and 25%, with differences under 50% off and 85% right in sign). RPBE met it. Trends between faces are barely tested. No measured case had a halogen, a precursor or a large ligand, or was on Mo or a silicide. In all 26 whole reactions that were checked against tabulated enthalpies (of metal halides, carbonyls and RuO₄), all four methods put the way from the gaseous precursor to the film too far uphill, by a mean 1.6 to 1.9 eV a molecule (47% to 57% of the mean size). Their spread doesn't show this error, and how it's shared among the steps is unknown."], "members": [{"member": "NiSi(111)", "rev-vdW-DF2": 0.71, "r²SCAN+rVV10": 0.77, "optB88-vdW": 0.71, "RPBE": 0.65}, {"member": "NiSi₂(111)", "note": "In DFT a rough band between a minimum of the reactants and one of the products showed no saddle above both, so the top is the highest minimum on it.", "rev-vdW-DF2": 0.28, "r²SCAN+rVV10": 0.27, "optB88-vdW": 0.23, "RPBE": 0.0}], "agreement": {"margin": 0.05, "all methods but RPBE": {"on_each_member's_sign": {"agree": 2, "disagree": 0}, "on_each_pair's_order": {"agree": 1, "disagree": 0}}, "all methods": {"on_each_member's_sign": {"agree": 1, "disagree": 0, "too_close_to_tell": 1}, "on_each_pair's_order": {"agree": 1, "disagree": 0}}, "r²SCAN+rVV10 against rev-vdW-DF2": {"on_each_member's_sign": {"agree": 2, "disagree": 0}, "on_each_pair's_order": {"agree": 1, "disagree": 0}, "mean_difference": 0.025, "mean_absolute_difference_as_percent_of_the_mean_size": 7.1, "mean_absolute_difference_in_changes_between_members_as_percent_of_their_mean_size": 16.3}, "optB88-vdW against rev-vdW-DF2": {"on_each_member's_sign": {"agree": 2, "disagree": 0}, "on_each_pair's_order": {"agree": 1, "disagree": 0}, "mean_difference": -0.025, "mean_absolute_difference_as_percent_of_the_mean_size": 5.1, "mean_absolute_difference_in_changes_between_members_as_percent_of_their_mean_size": 11.6}, "RPBE against rev-vdW-DF2": {"on_each_member's_sign": {"agree": 1, "disagree": 0, "too_close_to_tell": 1}, "on_each_pair's_order": {"agree": 1, "disagree": 0}, "mean_difference": -0.17, "mean_absolute_difference_as_percent_of_the_mean_size": 34.3, "mean_absolute_difference_in_changes_between_members_as_percent_of_their_mean_size": 51.2}}}]}